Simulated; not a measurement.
{"material": "AlN with B on 25% of the cation sites, with the dopants in quasi-random arrangement 3, stress-free", "wanted": "its permittivity, stiffness and piezoelectric constants", "series": ["AlN with 12 B on cation sites, in a cell of 48 formula units, stress-free: the dopants' arrangement changes", "AlN with 12 X on cation sites, in a cell of 48 formula units, with the dopants in quasi-random arrangement 3, stress-free: the element X changes", "AlN with n B on cation sites, in a cell of 48 formula units, with the dopants in quasi-random arrangement 3, stress-free: the number n changes"], "method": "Plane-wave PAW DFT in our DFT code, at 0 K, in a neutral periodic cell of 48 formula units, Al36B12N48, with a smooth cutoff centred at 570 eV (510 in HSE06). Structures were searched with the learned potential PET-MAD, and relaxed on the forces of r²SCAN+rVV10. The cations are in one fixed quasi-random arrangement. The cell's a and c are relaxed, and it keeps its hexagonal shape. Values in r²SCAN, PBEsol, LDA and HSE06 are each relaxed again in that functional, on its own lattice. Gaps are between the last filled and the first empty level on four k-points that include Γ, after a search for lower electronic states. Optical permittivities and Born charges are by perturbation theory, on k-points that our DFT code refines. The ions' harmonic response, the stiffness and the Berry phases are by finite differences on the k-point (¼, ¼, ¼), and in HSE06 on those four points.", "definitions": "Permittivities are relative and at fixed strain, stiffnesses are at fixed field, and piezoelectric constants are the proper ones. All are those of one domain, with no part from moving walls, hopping defects or a change of phase. Axis 3 is c, from a cation to the anion that it bonds along c, and the tensors are averaged about it. d33f = e33/C33 and e31f = e31 − e33·C13/C33 are a clamped film's, kt² = e33²/(e33² + ε₀·ε33·C33), and the sound speed is the longitudinal one at open circuit. The effective polar frequency is that at which one vibration with all the Born charges' strength would give the ions' part of the permittivity. The shifts are means along axis 3, for a field or a strain along it, and linearity is tested only there. Coordinations are Hoppe's effective ones.", "known_errors": ["Mean errors of r²SCAN+rVV10 against measurements at room temperature, with marks that were set beforehand: undoped wurtzites' stiffness, 5% on 15 values (mark 10%); undoped wurtzites' piezoelectric constants, 17% on 6 values (mark 20%); undoped wurtzites' static permittivity, 8% on 5 values (mark 15%); AlScN's stiffness, 5% on 14 values (mark 10%) and 8% on 6 changes with doping (mark 50%); AlScN's piezoelectric constants e, 10% on 11 values (mark 20%) and 22% on 2 changes with doping (mark 50%); AlScN's piezoelectric constants d, 13% on 7 values (mark 30%); d33 in wurtzite alloys other than AlScN, 57% on 4 values (mark 30%), which misses; their gain in d33, 37% on 6 changes with doping (mark 50%); AlN alloys' coupling, 36% on 7 values (mark 30%) and 65% on 2 changes with doping (mark 50%), which misses; AlN alloys' sound speed, 6% on 5 values (mark 7%) and 20% on 3 changes with doping (mark 50%); AlN alloys' static permittivity, 19% on 8 values (mark 20%); wurtzites' optical permittivity, 12% on 11 values (mark 10%) and 37% on 5 changes with doping (mark 50%), which misses.", "For AlN and its alloys alone, the sizes were off by these amounts: static permittivity −35 to +15% (9 values); constants e −13 to +24% (14 values); constants d −22 to +28% (9 values); coupling −4 to +94% (7 values); stiffness −16 to +14% (19 values); optical permittivity −6 to −3% (3 values).", "Most alloys' measured values are films' or resonators', and laboratories differ by up to about half, so that error may not all be the method's. Strained films, GaN's piezoelectric constants and hosts other than AlN, GaN and ZnO weren't checked against measurements.", "Against denser k-meshes, in three alloys, the semilocal permittivities, stiffnesses and e33 moved by 0.2% at most, and the shears' e by under 2%.", "In 8 polar cells VASP, along our DFT code's patterns of shifts, differed on average by 12.6% in the ions' part of ε33, 1.2% in e33 and 0.3% in C33.", "In 12 nitride alloys, the standard deviation between two or three quasi-random arrangements was 0 to 8% in e33, 1 to 12% in d33f and 0 to 5% in ε33."], "phases": {"wurtzite": {"static_permittivity_33": {"r²SCAN+rVV10": 10.1, "r²SCAN": 10.07, "PBEsol": 11.04, "LDA": 10.41, "HSE06": 9.88}, "static_permittivity_11": {"r²SCAN+rVV10": 9.3, "r²SCAN": 9.33, "PBEsol": 9.86, "LDA": 9.26, "HSE06": 8.92}, "optical_permittivity_33": {"r²SCAN+rVV10": 4.56, "r²SCAN": 4.55, "PBEsol": 4.96, "LDA": 4.85, "HSE06": 4.47}, "optical_permittivity_11": {"r²SCAN+rVV10": 4.39, "r²SCAN": 4.37, "PBEsol": 4.76, "LDA": 4.67, "HSE06": 4.3}, "e33_C_per_m2": {"r²SCAN+rVV10": 1.54, "r²SCAN": 1.47, "PBEsol": 1.79, "LDA": 1.78, "HSE06": 1.58}, "e31_C_per_m2": {"r²SCAN+rVV10": -0.24, "r²SCAN": -0.24, "PBEsol": -0.12, "LDA": -0.32, "HSE06": -0.31}, "e15_C_per_m2": {"r²SCAN+rVV10": -0.04, "r²SCAN": -0.03, "PBEsol": -0.07, "LDA": -0.16, "HSE06": -0.12}, "d33_pm_per_V": {"r²SCAN+rVV10": 4.4, "r²SCAN": 4.2, "PBEsol": 5.3, "LDA": 5.3, "HSE06": 4.6}, "d31_pm_per_V": {"r²SCAN+rVV10": -1.4, "r²SCAN": -1.3, "PBEsol": -1.4, "LDA": -1.7, "HSE06": -1.5}, "d15_pm_per_V": {"r²SCAN+rVV10": -0.3, "r²SCAN": -0.2, "PBEsol": -0.6, "LDA": -1.3, "HSE06": -0.9}, "d33f_pm_per_V": {"r²SCAN+rVV10": 3.64, "r²SCAN": 3.49, "PBEsol": 4.57, "LDA": 4.32, "HSE06": 3.74}, "e31f_C_per_m2": {"r²SCAN+rVV10": -0.65, "r²SCAN": -0.64, "PBEsol": -0.6, "LDA": -0.82, "HSE06": -0.75}, "thickness_coupling_kt2_percent": {"r²SCAN+rVV10": 5.9, "r²SCAN": 5.4, "PBEsol": 7.7, "LDA": 7.7, "HSE06": 6.3}, "C33_GPa": {"r²SCAN+rVV10": 422, "r²SCAN": 421, "PBEsol": 391, "LDA": 412, "HSE06": 422}, "C11_GPa": {"r²SCAN+rVV10": 410, "r²SCAN": 408, "PBEsol": 374, "LDA": 407, "HSE06": 414}, "C12_GPa": {"r²SCAN+rVV10": 135, "r²SCAN": 134, "PBEsol": 121, "LDA": 139, "HSE06": 138}, "C13_GPa": {"r²SCAN+rVV10": 114, "r²SCAN": 113, "PBEsol": 106, "LDA": 114, "HSE06": 118}, "C44_GPa": {"r²SCAN+rVV10": 134, "r²SCAN": 134, "PBEsol": 121, "LDA": 130, "HSE06": 136}, "sound_speed_along_c_km_per_s": {"r²SCAN+rVV10": 11.65, "r²SCAN": 11.63, "PBEsol": 11.35, "LDA": 11.5, "HSE06": 11.67}, "gap_eV": {"r²SCAN+rVV10": 4.11, "r²SCAN": 4.12, "PBEsol": 3.47, "LDA": 3.52, "HSE06": 4.86}, "lattice_constants_A": {"r²SCAN+rVV10": [2.999, 4.771], "r²SCAN": [3.003, 4.776], "PBEsol": [3.004, 4.777], "LDA": [2.976, 4.739], "HSE06": [2.998, 4.762]}, "what_explains_them_in_r²SCAN+rVV10": {"c_over_a": 1.591, "mean_u": 0.3778, "least_and_most_buckling_of_a_column_A": [0.45, 0.82], "volume_per_cation_site_A3": 18.58, "density_g_per_cm3": 3.303, "by_element": {"Al": {"coordination": 4.0, "bond_A": 1.871, "bader_charge_e": 2.5, "born_charge_11_33_e": [2.55, 2.74], "shift_against_N_pm_per_MV_per_cm": 0.22, "shift_against_N_pm_per_percent_of_strain": 1.08}, "B": {"coordination": 3.6, "bond_A": 1.609, "bader_charge_e": 2.21, "born_charge_11_33_e": [2.22, 2.37], "shift_against_N_pm_per_MV_per_cm": 0.18, "shift_against_N_pm_per_percent_of_strain": 0.07}, "N": {"coordination": 3.4, "bond_A": 1.762, "bader_charge_e": -2.43, "born_charge_11_33_e": [-2.47, -2.65]}}, "largest_shear_stress_that_the_held_shape_leaves_GPa": 2.6, "effective_polar_frequency_11_33_per_cm": [632, 638], "ions'_part_of_the_permittivity_33": {"linear": 5.54, "between fields of ±1 MV/cm": 5.54}, "with_the_ions_clamped": {"e33_C_per_m2": -0.49, "C33_GPa": 552}, "ions'_part_of_e33_C_per_m2": {"linear": 2.02, "between strains of ±0.5%": 2.02}}}}, "changes": {"from": "AlN with B on 25% of the cation sites, stress-free", "the wurtzite phase's static permittivity along c": {"r²SCAN+rVV10": -1.7, "r²SCAN": -1.49, "PBEsol": -1.5, "LDA": -2.57, "HSE06": -1.08, "methods_agree_on_the_sign": "yes"}, "the wurtzite phase's e33, in C/m²": {"r²SCAN+rVV10": 0.49, "r²SCAN": 0.47, "PBEsol": 0.62, "LDA": 0.62, "HSE06": 0.42, "methods_agree_on_the_sign": "yes"}, "the wurtzite phase's d33 with its plane clamped, in pm/V": {"r²SCAN+rVV10": 1.06, "r²SCAN": 1.02, "PBEsol": 1.5, "LDA": 1.4, "HSE06": 0.91, "methods_agree_on_the_sign": "yes"}, "the wurtzite phase's thickness coupling kt², in %": {"r²SCAN+rVV10": 3.4, "r²SCAN": 3.0, "PBEsol": 4.6, "LDA": 4.8, "HSE06": 3.0, "methods_agree_on_the_sign": "yes"}, "the wurtzite phase's C33, in GPa": {"r²SCAN+rVV10": 16, "r²SCAN": 17, "PBEsol": 9, "LDA": 13, "HSE06": 12, "methods_agree_on_the_sign": "yes"}}, "r²SCAN+rVV10_structure_of_the_wurtzite_phase": {"cell_A": [[8.996, 0.0, 0.0], [0.0, 10.388, 0.0], [0.0, 0.0, 9.541]], "fractional_positions": {"Al": "0.0069 0.9883 0.0065; 0.1705 0.2529 0.9996; 0.0031 0.1648 0.2484; 0.1631 0.4318 0.2486; 0.0074 0.9904 0.4958; 0.1703 0.2441 0.5002; 0.9978 0.1649 0.7516; 0.1630 0.4212 0.7485; 0.9854 0.5102 0.0016; 0.9975 0.4999 0.4856; 0.1736 0.7503 0.4701; 0.9914 0.6676 0.7354; 0.1690 0.9061 0.7462; 0.3450 0.9937 0.0030; 0.5077 0.2428 0.0053; 0.3371 0.1616 0.2568; 0.5025 0.4173 0.2431; 0.5035 0.2453 0.4954; 0.3343 0.1608 0.7418; 0.5011 0.4180 0.7568; 0.3359 0.5192 0.0046; 0.5008 0.9147 0.2460; 0.3391 0.5092 0.4941; 0.3284 0.6749 0.7482; 0.5009 0.9122 0.7474; 0.8244 0.2472 0.0093; 0.6597 0.9949 0.4930; 0.8302 0.2506 0.4877; 0.6672 0.1615 0.7541; 0.8265 0.4179 0.7520; 0.8254 0.7433 0.0007; 0.6668 0.6631 0.2478; 0.8460 0.9065 0.2494; 0.6646 0.5096 0.4957; 0.6551 0.6663 0.7493; 0.8285 0.9159 0.7534", "B": "0.2260 0.7778 0.0278; 0.9550 0.6408 0.2650; 0.1902 0.9179 0.2515; 0.3353 0.9904 0.4971; 0.5063 0.7477 0.0091; 0.3502 0.6816 0.2448; 0.4921 0.7595 0.4960; 0.6733 0.9965 0.0097; 0.6687 0.1700 0.2532; 0.8210 0.4155 0.2507; 0.6638 0.4937 0.0099; 0.7886 0.7697 0.5119", "N": "0.0276 0.9853 0.2024; 0.1737 0.2579 0.1949; 0.9997 0.1616 0.4420; 0.1724 0.4153 0.4419; 0.0011 0.9947 0.6945; 0.1661 0.2503 0.6951; 0.9988 0.1639 0.9501; 0.1645 0.4262 0.9470; 0.9721 0.5031 0.2010; 0.2192 0.7730 0.1808; 0.0079 0.6619 0.4056; 0.1897 0.9237 0.4240; 0.9923 0.4975 0.6798; 0.1613 0.7451 0.6680; 0.9831 0.6678 0.9238; 0.1787 0.8979 0.9451; 0.3258 0.9966 0.1949; 0.5177 0.2382 0.2007; 0.3378 0.1429 0.4517; 0.5014 0.4161 0.4372; 0.3317 0.9928 0.6708; 0.5032 0.2502 0.6922; 0.3375 0.1620 0.9390; 0.5134 0.4231 0.9585; 0.3345 0.5285 0.1988; 0.5007 0.7438 0.1766; 0.3611 0.6801 0.4193; 0.4842 0.9081 0.4457; 0.3345 0.5048 0.6945; 0.4932 0.7501 0.6653; 0.3445 0.6953 0.9499; 0.5233 0.9045 0.9537; 0.6765 0.0107 0.1837; 0.8193 0.2565 0.2048; 0.6676 0.1593 0.4178; 0.8243 0.4203 0.4163; 0.6648 0.9993 0.6853; 0.8300 0.2498 0.6870; 0.6676 0.1410 0.9485; 0.8063 0.4213 0.9480; 0.6805 0.4907 0.1820; 0.8490 0.7326 0.1957; 0.6601 0.6911 0.4467; 0.8295 0.8968 0.4462; 0.6636 0.5014 0.6868; 0.8189 0.7524 0.6663; 0.6428 0.6592 0.9520; 0.8174 0.9200 0.9547"}}, "run_times": ["one phase's search with PET-MAD, and its r²SCAN+rVV10 relaxations in our DFT code, 2 runs (96 atoms): 379 to 441 s each on 8 vCPUs (AMD EPYC).", "r²SCAN+rVV10 relaxations and responses to fields and strains, for 1 phase, in our DFT code (96 atoms): 972 s on 16 vCPUs (Intel Xeon).", "the phases relaxed again in r²SCAN, in our DFT code, with steps from PET-MAD (96 atoms): 49 s on 8 vCPUs (AMD EPYC).", "r²SCAN relaxations and responses to fields and strains, for 1 phase, in our DFT code (96 atoms): 483 s on 16 vCPUs (AMD EPYC).", "the phases relaxed again in PBEsol, in our DFT code, with steps from PET-MAD (96 atoms): 42 s on 8 vCPUs (AMD EPYC).", "PBEsol relaxations and responses to fields and strains, for 1 phase, in our DFT code (96 atoms): 390 s on 16 vCPUs (AMD EPYC).", "the phases relaxed again in LDA, in our DFT code, with steps from PET-MAD (96 atoms): 49 s on 8 vCPUs (AMD EPYC).", "LDA relaxations and responses to fields and strains, for 1 phase, in our DFT code (96 atoms): 370 s on 16 vCPUs (AMD EPYC).", "HSE06 relaxations and responses to fields and strains, for 1 phase, in our DFT code (96 atoms): 100 s on one H200."]}